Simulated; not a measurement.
{"series": "on several surfaces: first HfCl₄ binds at X–H and loses Cl as HCl; and in this step H₂O replaces the grafted group's Cl with OH, releasing HCl", "what_changes": "the surface", "about": "These values are gathered from the members' own records, and the series may have further members that aren't given here. A pair of members is compared in the methods that have both. The methods disagree on it if two put it in opposite orders, each by more than any stated margin, and it's otherwise too close to tell if one is within that margin. Signs are counted likewise. A percentage is null where the mean size is within the margin. Agreement between methods doesn't show that they're right.", "quantities": [{"quantity": "the barrier from the lowest earlier minimum on the surface to the saddle, in eV", "methods_and_checks": ["Plane-wave PAW DFT on slabs in the DFT code, with no zero-point terms. A learned potential proposed the structures, r²SCAN+rVV10 converged them, and any other method is a single point on those. This sort of step missed our check against measurements. Against 4 measured apparent activation energies, of silanes with silica's OH and of water with Al–CH₃, with zero-point terms added, r²SCAN+rVV10 was off by 0.27 eV on average (31% of their mean size), and too low in 2. On the same structures the error was 0.26 eV (30%) in HSE06-D3(BJ), 0.28 eV (33%) in rev-vdW-DF2, 0.48 eV (56%) in RPBE. Of 5 differences over 0.3 eV between those cases, r²SCAN+rVV10 had the right sign in 3, and was off by 0.45 eV (55%) on average. One reference was measured in supercritical CO₂, and one is our slope through two measured rates. No barrier of a metal precursor, or on a nitride, was checked. As a rough test of energies, one molecule's ligand exchanges in r²SCAN+rVV10 released this share of a whole cycle's measured heat, which includes the film's condensation: 72% for Al₂O₃. RPBE has no dispersion term, so can put a state that dispersion binds, as it does a large adsorbed molecule, far too high. The methods' agreement is therefore also counted without it."], "members": [{"member": "amorphous HfO₂ with 6.7 OH per nm²", "note": "Its own record lists a doubt. It counts from the gas bound at another site. It lies at whichever site of one amorphous patch its own search chose, so a difference from another member can be that of their sites.", "r²SCAN+rVV10": 0.64, "HSE06-D3(BJ)": 0.73, "rev-vdW-DF2": 0.62, "RPBE": 0.71, "ωB97M-V": 0.77}, {"member": "amorphous InGaZnO₄ with 6.9 OH per nm²", "note": "Its own record lists a doubt. It lies at whichever site of one amorphous patch its own search chose, so a difference from another member can be that of their sites. Its saddle is very loose, or another motion's.", "r²SCAN+rVV10": 1.32, "HSE06-D3(BJ)": 1.28, "rev-vdW-DF2": 1.2, "RPBE": 1.17, "ωB97M-V": 1.3}, {"member": "amorphous Ta₂O₅ with 4.7 OH per nm²", "note": "Its own record lists a doubt. It counts from the gas bound at another site. It lies at whichever site of one amorphous patch its own search chose, so a difference from another member can be that of their sites.", "r²SCAN+rVV10": 0.84, "HSE06-D3(BJ)": 0.85, "rev-vdW-DF2": 0.73, "RPBE": 0.62, "ωB97M-V": 1.03}, {"member": "hydroxylated hexagonal La₂O₃(0001), with 10.0 OH per nm²", "note": "Its own record lists a doubt. It counts from the gas bound at another site.", "r²SCAN+rVV10": 1.13, "HSE06-D3(BJ)": 1.19, "rev-vdW-DF2": 1.06, "RPBE": 0.87, "ωB97M-V": 1.08}, {"member": "hydroxylated monoclinic HfO₂(-111), with 2.3 terminal OH and 2.3 bridging OH per nm²", "note": "No path was found."}, {"member": "hydroxylated monoclinic HfO₂(001), with 7.6 bridging OH per nm²", "note": "The path rises with no saddle."}, {"member": "hydroxylated monoclinic ZrO₂(-111), with 4.5 bridging OH per nm²", "note": "Only a part of the step has a saddle."}, {"member": "hydroxylated monoclinic ZrO₂(001), with 7.5 bridging OH per nm²", "note": "Its own record lists a doubt. It counts from the gas bound at another site.", "r²SCAN+rVV10": 0.97, "HSE06-D3(BJ)": 1.04, "rev-vdW-DF2": 0.97, "RPBE": 1.31, "ωB97M-V": 1.07}, {"member": "hydroxylated α-Al₂O₃(0001), with 15.3 bridging OH per nm²", "r²SCAN+rVV10": 0.74, "HSE06-D3(BJ)": 0.78, "rev-vdW-DF2": 0.7, "RPBE": 0.69, "ωB97M-V": 0.72}, {"member": "α-cristobalite SiO₂(101) with 4.9 single silanols per nm²", "r²SCAN+rVV10": 1.03, "HSE06-D3(BJ)": 1.05, "rev-vdW-DF2": 0.95, "RPBE": 0.87, "ωB97M-V": 1.04}], "agreement": {"margin": 0.03, "all methods but RPBE": {"on_each_member's_sign": {"agree": 7, "disagree": 0}, "on_each_pair's_order": {"agree": 16, "disagree": 1, "too_close_to_tell": 4}}, "all methods": {"on_each_member's_sign": {"agree": 7, "disagree": 0}, "on_each_pair's_order": {"agree": 13, "disagree": 6, "too_close_to_tell": 2}}, "HSE06-D3(BJ) against r²SCAN+rVV10": {"on_each_member's_sign": {"agree": 7, "disagree": 0}, "on_each_pair's_order": {"agree": 20, "disagree": 0, "too_close_to_tell": 1}, "mean_difference": 0.0357, "mean_absolute_difference_as_percent_of_the_mean_size": 4.9, "mean_absolute_difference_in_changes_between_members_as_percent_of_their_mean_size": 18.3}, "rev-vdW-DF2 against r²SCAN+rVV10": {"on_each_member's_sign": {"agree": 7, "disagree": 0}, "on_each_pair's_order": {"agree": 19, "disagree": 0, "too_close_to_tell": 2}, "mean_difference": -0.0629, "mean_absolute_difference_as_percent_of_the_mean_size": 6.6, "mean_absolute_difference_in_changes_between_members_as_percent_of_their_mean_size": 19.3}, "ωB97M-V against r²SCAN+rVV10": {"on_each_member's_sign": {"agree": 7, "disagree": 0}, "on_each_pair's_order": {"agree": 17, "disagree": 1, "too_close_to_tell": 3}, "mean_difference": 0.0486, "mean_absolute_difference_as_percent_of_the_mean_size": 7.8, "mean_absolute_difference_in_changes_between_members_as_percent_of_their_mean_size": 37.9}, "RPBE against r²SCAN+rVV10": {"on_each_member's_sign": {"agree": 7, "disagree": 0}, "on_each_pair's_order": {"agree": 14, "disagree": 5, "too_close_to_tell": 2}, "mean_difference": -0.0614, "mean_absolute_difference_as_percent_of_the_mean_size": 18.7, "mean_absolute_difference_in_changes_between_members_as_percent_of_their_mean_size": 82.7}}}, {"quantity": "the largest rise on the whole way from the reactants to the products, any desorption included, in eV", "methods_and_checks": ["Plane-wave PAW DFT on slabs in the DFT code, with no zero-point terms. A learned potential proposed the structures, r²SCAN+rVV10 converged them, and any other method is a single point on those. This sort of step missed our check against measurements. Against 4 measured apparent activation energies, of silanes with silica's OH and of water with Al–CH₃, with zero-point terms added, r²SCAN+rVV10 was off by 0.27 eV on average (31% of their mean size), and too low in 2. On the same structures the error was 0.26 eV (30%) in HSE06-D3(BJ), 0.28 eV (33%) in rev-vdW-DF2, 0.48 eV (56%) in RPBE. Of 5 differences over 0.3 eV between those cases, r²SCAN+rVV10 had the right sign in 3, and was off by 0.45 eV (55%) on average. One reference was measured in supercritical CO₂, and one is our slope through two measured rates. No barrier of a metal precursor, or on a nitride, was checked. As a rough test of energies, one molecule's ligand exchanges in r²SCAN+rVV10 released this share of a whole cycle's measured heat, which includes the film's condensation: 72% for Al₂O₃. RPBE has no dispersion term, so can put a state that dispersion binds, as it does a large adsorbed molecule, far too high. The methods' agreement is therefore also counted without it."], "members": [{"member": "amorphous HfO₂ with 6.7 OH per nm²", "note": "Its own record lists a doubt. It counts from the gas bound at another site. It lies at whichever site of one amorphous patch its own search chose, so a difference from another member can be that of their sites.", "r²SCAN+rVV10": 0.93, "HSE06-D3(BJ)": 0.96, "rev-vdW-DF2": 0.79, "RPBE": 0.71, "ωB97M-V": 0.92}, {"member": "amorphous InGaZnO₄ with 6.9 OH per nm²", "note": "Its own record lists a doubt. It lies at whichever site of one amorphous patch its own search chose, so a difference from another member can be that of their sites.", "r²SCAN+rVV10": 1.57, "HSE06-D3(BJ)": 1.54, "rev-vdW-DF2": 1.41, "RPBE": 1.17, "ωB97M-V": 1.54}, {"member": "amorphous Ta₂O₅ with 4.7 OH per nm²", "note": "Its own record lists a doubt. It counts from the gas bound at another site. It lies at whichever site of one amorphous patch its own search chose, so a difference from another member can be that of their sites.", "r²SCAN+rVV10": 1.29, "HSE06-D3(BJ)": 1.31, "rev-vdW-DF2": 1.1, "RPBE": 0.66, "ωB97M-V": 1.3}, {"member": "hydroxylated hexagonal La₂O₃(0001), with 10.0 OH per nm²", "note": "Its own record lists a doubt. It counts from the gas bound at another site.", "r²SCAN+rVV10": 1.54, "HSE06-D3(BJ)": 1.63, "rev-vdW-DF2": 1.4, "RPBE": 0.92, "ωB97M-V": 1.46}, {"member": "hydroxylated monoclinic HfO₂(-111), with 2.3 terminal OH and 2.3 bridging OH per nm²", "note": "No path was found."}, {"member": "hydroxylated monoclinic HfO₂(001), with 7.6 bridging OH per nm²", "note": "No saddle was found. Its own record lists a doubt. It counts from the gas bound at another site. Its path starts with a bond already parted, so its barrier may be only a later part's.", "r²SCAN+rVV10": 1.6, "HSE06-D3(BJ)": 1.59, "rev-vdW-DF2": 1.36, "RPBE": 0.86, "ωB97M-V": 1.55}, {"member": "hydroxylated monoclinic ZrO₂(-111), with 4.5 bridging OH per nm²", "note": "Its own record lists a doubt. It counts from the gas bound at another site.", "r²SCAN+rVV10": 1.88, "HSE06-D3(BJ)": 1.93, "rev-vdW-DF2": 1.66, "RPBE": 1.13, "ωB97M-V": 1.85}, {"member": "hydroxylated monoclinic ZrO₂(001), with 7.5 bridging OH per nm²", "note": "Its own record lists a doubt. It counts from the gas bound at another site.", "r²SCAN+rVV10": 1.24, "HSE06-D3(BJ)": 1.24, "rev-vdW-DF2": 1.08, "RPBE": 1.31, "ωB97M-V": 1.2}, {"member": "hydroxylated α-Al₂O₃(0001), with 15.3 bridging OH per nm²", "r²SCAN+rVV10": 1.17, "HSE06-D3(BJ)": 1.21, "rev-vdW-DF2": 1.08, "RPBE": 0.69, "ωB97M-V": 1.11}, {"member": "α-cristobalite SiO₂(101) with 4.9 single silanols per nm²", "r²SCAN+rVV10": 1.33, "HSE06-D3(BJ)": 1.28, "rev-vdW-DF2": 1.16, "RPBE": 0.88, "ωB97M-V": 1.3}], "agreement": {"margin": 0.03, "all methods but RPBE": {"on_each_member's_sign": {"agree": 9, "disagree": 0}, "on_each_pair's_order": {"agree": 29, "disagree": 3, "too_close_to_tell": 4}}, "all methods": {"on_each_member's_sign": {"agree": 9, "disagree": 0}, "on_each_pair's_order": {"agree": 20, "disagree": 11, "too_close_to_tell": 5}}, "HSE06-D3(BJ) against r²SCAN+rVV10": {"on_each_member's_sign": {"agree": 9, "disagree": 0}, "on_each_pair's_order": {"agree": 31, "disagree": 1, "too_close_to_tell": 4}, "mean_difference": 0.0156, "mean_absolute_difference_as_percent_of_the_mean_size": 2.5, "mean_absolute_difference_in_changes_between_members_as_percent_of_their_mean_size": 15.5}, "rev-vdW-DF2 against r²SCAN+rVV10": {"on_each_member's_sign": {"agree": 9, "disagree": 0}, "on_each_pair's_order": {"agree": 30, "disagree": 1, "too_close_to_tell": 5}, "mean_difference": -0.168, "mean_absolute_difference_as_percent_of_the_mean_size": 12.0, "mean_absolute_difference_in_changes_between_members_as_percent_of_their_mean_size": 15.8}, "ωB97M-V against r²SCAN+rVV10": {"on_each_member's_sign": {"agree": 9, "disagree": 0}, "on_each_pair's_order": {"agree": 33, "disagree": 0, "too_close_to_tell": 3}, "mean_difference": -0.0356, "mean_absolute_difference_as_percent_of_the_mean_size": 2.7, "mean_absolute_difference_in_changes_between_members_as_percent_of_their_mean_size": 9.3}, "RPBE against r²SCAN+rVV10": {"on_each_member's_sign": {"agree": 9, "disagree": 0}, "on_each_pair's_order": {"agree": 22, "disagree": 9, "too_close_to_tell": 5}, "mean_difference": -0.469, "mean_absolute_difference_as_percent_of_the_mean_size": 34.7, "mean_absolute_difference_in_changes_between_members_as_percent_of_their_mean_size": 91.2}}}, {"quantity": "the saddle's energy from the gas, in eV", "methods_and_checks": ["Plane-wave PAW DFT on slabs in the DFT code, with no zero-point terms. A learned potential proposed the structures, r²SCAN+rVV10 converged them, and any other method is a single point on those. This sort of step missed our check against measurements. Against 4 measured apparent activation energies, of silanes with silica's OH and of water with Al–CH₃, with zero-point terms added, r²SCAN+rVV10 was off by 0.27 eV on average (31% of their mean size), and too low in 2. On the same structures the error was 0.26 eV (30%) in HSE06-D3(BJ), 0.28 eV (33%) in rev-vdW-DF2, 0.48 eV (56%) in RPBE. Of 5 differences over 0.3 eV between those cases, r²SCAN+rVV10 had the right sign in 3, and was off by 0.45 eV (55%) on average. One reference was measured in supercritical CO₂, and one is our slope through two measured rates. No barrier of a metal precursor, or on a nitride, was checked. As a rough test of energies, one molecule's ligand exchanges in r²SCAN+rVV10 released this share of a whole cycle's measured heat, which includes the film's condensation: 72% for Al₂O₃. RPBE has no dispersion term, so can put a state that dispersion binds, as it does a large adsorbed molecule, far too high. The methods' agreement is therefore also counted without it."], "members": [{"member": "amorphous HfO₂ with 6.7 OH per nm²", "note": "Its own record lists a doubt. It lies at whichever site of one amorphous patch its own search chose, so a difference from another member can be that of their sites.", "r²SCAN+rVV10": -0.3, "HSE06-D3(BJ)": -0.12, "rev-vdW-DF2": -0.18, "RPBE": 0.37, "ωB97M-V": -0.17}, {"member": "amorphous InGaZnO₄ with 6.9 OH per nm²", "note": "Its own record lists a doubt. It lies at whichever site of one amorphous patch its own search chose, so a difference from another member can be that of their sites. Its saddle is very loose, or another motion's.", "r²SCAN+rVV10": 0.08, "HSE06-D3(BJ)": 0.2, "rev-vdW-DF2": 0.12, "RPBE": 0.57, "ωB97M-V": -0.07}, {"member": "amorphous Ta₂O₅ with 4.7 OH per nm²", "note": "Its own record lists a doubt. It lies at whichever site of one amorphous patch its own search chose, so a difference from another member can be that of their sites.", "r²SCAN+rVV10": -0.12, "HSE06-D3(BJ)": -0.03, "rev-vdW-DF2": -0.07, "RPBE": 0.25, "ωB97M-V": 0.07}, {"member": "hydroxylated hexagonal La₂O₃(0001), with 10.0 OH per nm²", "note": "Its own record lists a doubt.", "r²SCAN+rVV10": 0.17, "HSE06-D3(BJ)": 0.26, "rev-vdW-DF2": 0.19, "RPBE": 0.47, "ωB97M-V": 0.2}, {"member": "hydroxylated monoclinic HfO₂(-111), with 2.3 terminal OH and 2.3 bridging OH per nm²", "note": "No path was found."}, {"member": "hydroxylated monoclinic HfO₂(001), with 7.6 bridging OH per nm²", "note": "The path rises with no saddle."}, {"member": "hydroxylated monoclinic ZrO₂(-111), with 4.5 bridging OH per nm²", "note": "Only a part of the step has a saddle."}, {"member": "hydroxylated monoclinic ZrO₂(001), with 7.5 bridging OH per nm²", "note": "Its own record lists a doubt.", "r²SCAN+rVV10": -0.3, "HSE06-D3(BJ)": -0.13, "rev-vdW-DF2": -0.13, "RPBE": 0.82, "ωB97M-V": -0.19}, {"member": "hydroxylated α-Al₂O₃(0001), with 15.3 bridging OH per nm²", "r²SCAN+rVV10": -0.03, "HSE06-D3(BJ)": 0.05, "rev-vdW-DF2": -0.03, "RPBE": 0.36, "ωB97M-V": -0.01}, {"member": "α-cristobalite SiO₂(101) with 4.9 single silanols per nm²", "r²SCAN+rVV10": -0.01, "HSE06-D3(BJ)": 0.1, "rev-vdW-DF2": 0.02, "RPBE": 0.36, "ωB97M-V": 0.02}], "agreement": {"margin": 0.03, "all methods but RPBE": {"on_each_member's_sign": {"agree": 3, "disagree": 2, "too_close_to_tell": 2}, "on_each_pair's_order": {"agree": 14, "disagree": 5, "too_close_to_tell": 2}}, "all methods": {"on_each_member's_sign": {"agree": 1, "disagree": 4, "too_close_to_tell": 2}, "on_each_pair's_order": {"agree": 5, "disagree": 12, "too_close_to_tell": 4}}, "HSE06-D3(BJ) against r²SCAN+rVV10": {"on_each_member's_sign": {"agree": 4, "disagree": 0, "too_close_to_tell": 3}, "on_each_pair's_order": {"agree": 19, "disagree": 0, "too_close_to_tell": 2}, "mean_difference": 0.12, "mean_absolute_difference_as_percent_of_the_mean_size": 83.2, "mean_absolute_difference_in_changes_between_members_as_percent_of_their_mean_size": 21.5}, "rev-vdW-DF2 against r²SCAN+rVV10": {"on_each_member's_sign": {"agree": 5, "disagree": 0, "too_close_to_tell": 2}, "on_each_pair's_order": {"agree": 19, "disagree": 0, "too_close_to_tell": 2}, "mean_difference": 0.0614, "mean_absolute_difference_as_percent_of_the_mean_size": 42.6, "mean_absolute_difference_in_changes_between_members_as_percent_of_their_mean_size": 32.0}, "ωB97M-V against r²SCAN+rVV10": {"on_each_member's_sign": {"agree": 3, "disagree": 2, "too_close_to_tell": 2}, "on_each_pair's_order": {"agree": 14, "disagree": 5, "too_close_to_tell": 2}, "mean_difference": 0.0514, "mean_absolute_difference_as_percent_of_the_mean_size": 65.3, "mean_absolute_difference_in_changes_between_members_as_percent_of_their_mean_size": 57.9}, "RPBE against r²SCAN+rVV10": {"on_each_member's_sign": {"agree": 2, "disagree": 3, "too_close_to_tell": 2}, "on_each_pair's_order": {"agree": 10, "disagree": 7, "too_close_to_tell": 4}, "mean_difference": 0.53, "mean_absolute_difference_as_percent_of_the_mean_size": 367.3, "mean_absolute_difference_in_changes_between_members_as_percent_of_their_mean_size": 139.5}}}, {"quantity": "the adsorption energy, in eV", "methods_and_checks": ["Plane-wave PAW DFT on slabs in the DFT code, with no zero-point terms. A learned potential proposed the structures, r²SCAN+rVV10 converged them, and any other method is a single point on those. This sort of step missed our check against measurements. Against 4 measured apparent activation energies, of silanes with silica's OH and of water with Al–CH₃, with zero-point terms added, r²SCAN+rVV10 was off by 0.27 eV on average (31% of their mean size), and too low in 2. On the same structures the error was 0.26 eV (30%) in HSE06-D3(BJ), 0.28 eV (33%) in rev-vdW-DF2, 0.48 eV (56%) in RPBE. Of 5 differences over 0.3 eV between those cases, r²SCAN+rVV10 had the right sign in 3, and was off by 0.45 eV (55%) on average. One reference was measured in supercritical CO₂, and one is our slope through two measured rates. No barrier of a metal precursor, or on a nitride, was checked. As a rough test of energies, one molecule's ligand exchanges in r²SCAN+rVV10 released this share of a whole cycle's measured heat, which includes the film's condensation: 72% for Al₂O₃. RPBE has no dispersion term, so can put a state that dispersion binds, as it does a large adsorbed molecule, far too high. The methods' agreement is therefore also counted without it."], "members": [{"member": "amorphous HfO₂ with 6.7 OH per nm²", "note": "Its own record lists a doubt. It lies at whichever site of one amorphous patch its own search chose, so a difference from another member can be that of their sites.", "r²SCAN+rVV10": -0.94, "HSE06-D3(BJ)": -0.85, "rev-vdW-DF2": -0.8, "RPBE": -0.33, "ωB97M-V": -0.94}, {"member": "amorphous InGaZnO₄ with 6.9 OH per nm²", "note": "Its own record lists a doubt. In its adsorbed state a bond of the surface's own has already changed. It lies at whichever site of one amorphous patch its own search chose, so a difference from another member can be that of their sites.", "r²SCAN+rVV10": -1.24, "HSE06-D3(BJ)": -1.11, "rev-vdW-DF2": -1.1, "RPBE": -0.57, "ωB97M-V": -1.36}, {"member": "amorphous Ta₂O₅ with 4.7 OH per nm²", "note": "Its own record lists a doubt. It lies at whichever site of one amorphous patch its own search chose, so a difference from another member can be that of their sites.", "r²SCAN+rVV10": -0.95, "HSE06-D3(BJ)": -0.88, "rev-vdW-DF2": -0.8, "RPBE": -0.38, "ωB97M-V": -0.96}, {"member": "hydroxylated hexagonal La₂O₃(0001), with 10.0 OH per nm²", "note": "Its own record lists a doubt. In its adsorbed state a bond of the surface's own has already changed.", "r²SCAN+rVV10": -0.96, "HSE06-D3(BJ)": -0.93, "rev-vdW-DF2": -0.87, "RPBE": -0.39, "ωB97M-V": -0.88}, {"member": "hydroxylated monoclinic HfO₂(-111), with 2.3 terminal OH and 2.3 bridging OH per nm²", "r²SCAN+rVV10": -1.45, "HSE06-D3(BJ)": -1.37, "rev-vdW-DF2": -1.28, "RPBE": -0.74, "ωB97M-V": -1.45}, {"member": "hydroxylated monoclinic HfO₂(001), with 7.6 bridging OH per nm²", "note": "Its own record lists a doubt. Its path starts with a bond already parted, so its barrier may be only a later part's.", "r²SCAN+rVV10": -1.24, "HSE06-D3(BJ)": -1.14, "rev-vdW-DF2": -1.05, "RPBE": -0.53, "ωB97M-V": -1.19}, {"member": "hydroxylated monoclinic ZrO₂(-111), with 4.5 bridging OH per nm²", "note": "Its own record lists a doubt.", "r²SCAN+rVV10": -1.41, "HSE06-D3(BJ)": -1.36, "rev-vdW-DF2": -1.25, "RPBE": -0.71, "ωB97M-V": -1.39}, {"member": "hydroxylated monoclinic ZrO₂(001), with 7.5 bridging OH per nm²", "note": "Its own record lists a doubt.", "r²SCAN+rVV10": -1.28, "HSE06-D3(BJ)": -1.17, "rev-vdW-DF2": -1.11, "RPBE": -0.49, "ωB97M-V": -1.27}, {"member": "hydroxylated α-Al₂O₃(0001), with 15.3 bridging OH per nm²", "r²SCAN+rVV10": -0.78, "HSE06-D3(BJ)": -0.74, "rev-vdW-DF2": -0.73, "RPBE": -0.33, "ωB97M-V": -0.73}, {"member": "α-cristobalite SiO₂(101) with 4.9 single silanols per nm²", "r²SCAN+rVV10": -1.04, "HSE06-D3(BJ)": -0.95, "rev-vdW-DF2": -0.92, "RPBE": -0.51, "ωB97M-V": -1.01}], "agreement": {"margin": 0.03, "all methods but RPBE": {"on_each_member's_sign": {"agree": 10, "disagree": 0}, "on_each_pair's_order": {"agree": 36, "disagree": 3, "too_close_to_tell": 6}}, "all methods": {"on_each_member's_sign": {"agree": 10, "disagree": 0}, "on_each_pair's_order": {"agree": 33, "disagree": 4, "too_close_to_tell": 8}}, "HSE06-D3(BJ) against r²SCAN+rVV10": {"on_each_member's_sign": {"agree": 10, "disagree": 0}, "on_each_pair's_order": {"agree": 38, "disagree": 0, "too_close_to_tell": 7}, "mean_difference": 0.079, "mean_absolute_difference_as_percent_of_the_mean_size": 7.0, "mean_absolute_difference_in_changes_between_members_as_percent_of_their_mean_size": 14.2}, "rev-vdW-DF2 against r²SCAN+rVV10": {"on_each_member's_sign": {"agree": 10, "disagree": 0}, "on_each_pair's_order": {"agree": 39, "disagree": 0, "too_close_to_tell": 6}, "mean_difference": 0.138, "mean_absolute_difference_as_percent_of_the_mean_size": 12.2, "mean_absolute_difference_in_changes_between_members_as_percent_of_their_mean_size": 17.8}, "ωB97M-V against r²SCAN+rVV10": {"on_each_member's_sign": {"agree": 10, "disagree": 0}, "on_each_pair's_order": {"agree": 39, "disagree": 1, "too_close_to_tell": 5}, "mean_difference": 0.011, "mean_absolute_difference_as_percent_of_the_mean_size": 3.3, "mean_absolute_difference_in_changes_between_members_as_percent_of_their_mean_size": 21.4}, "RPBE against r²SCAN+rVV10": {"on_each_member's_sign": {"agree": 10, "disagree": 0}, "on_each_pair's_order": {"agree": 35, "disagree": 2, "too_close_to_tell": 8}, "mean_difference": 0.631, "mean_absolute_difference_as_percent_of_the_mean_size": 55.9, "mean_absolute_difference_in_changes_between_members_as_percent_of_their_mean_size": 45.5}}}, {"quantity": "the reaction energy, in eV", "methods_and_checks": ["Plane-wave PAW DFT on slabs in the DFT code, with no zero-point terms. A learned potential proposed the structures, r²SCAN+rVV10 converged them, and any other method is a single point on those. This sort of step missed our check against measurements. Against 4 measured apparent activation energies, of silanes with silica's OH and of water with Al–CH₃, with zero-point terms added, r²SCAN+rVV10 was off by 0.27 eV on average (31% of their mean size), and too low in 2. On the same structures the error was 0.26 eV (30%) in HSE06-D3(BJ), 0.28 eV (33%) in rev-vdW-DF2, 0.48 eV (56%) in RPBE. Of 5 differences over 0.3 eV between those cases, r²SCAN+rVV10 had the right sign in 3, and was off by 0.45 eV (55%) on average. One reference was measured in supercritical CO₂, and one is our slope through two measured rates. No barrier of a metal precursor, or on a nitride, was checked. As a rough test of energies, one molecule's ligand exchanges in r²SCAN+rVV10 released this share of a whole cycle's measured heat, which includes the film's condensation: 72% for Al₂O₃. RPBE has no dispersion term, so can put a state that dispersion binds, as it does a large adsorbed molecule, far too high. The methods' agreement is therefore also counted without it."], "members": [{"member": "amorphous HfO₂ with 6.7 OH per nm²", "note": "Its own record lists a doubt. It lies at whichever site of one amorphous patch its own search chose, so a difference from another member can be that of their sites.", "r²SCAN+rVV10": -0.01, "HSE06-D3(BJ)": 0.11, "rev-vdW-DF2": -0.01, "RPBE": 0.09, "ωB97M-V": -0.02}, {"member": "amorphous InGaZnO₄ with 6.9 OH per nm²", "note": "Its own record lists a doubt. In ωB97M-V another of its products lies lower. It lies at whichever site of one amorphous patch its own search chose, so a difference from another member can be that of their sites.", "r²SCAN+rVV10": 0.29, "HSE06-D3(BJ)": 0.39, "rev-vdW-DF2": 0.27, "RPBE": 0.23, "ωB97M-V": 0.28}, {"member": "amorphous Ta₂O₅ with 4.7 OH per nm²", "note": "Its own record lists a doubt. It lies at whichever site of one amorphous patch its own search chose, so a difference from another member can be that of their sites.", "r²SCAN+rVV10": 0.11, "HSE06-D3(BJ)": 0.19, "rev-vdW-DF2": 0.1, "RPBE": -0.08, "ωB97M-V": 0.13}, {"member": "hydroxylated hexagonal La₂O₃(0001), with 10.0 OH per nm²", "note": "Its own record lists a doubt.", "r²SCAN+rVV10": 0.57, "HSE06-D3(BJ)": 0.7, "rev-vdW-DF2": 0.54, "RPBE": 0.52, "ωB97M-V": 0.58}, {"member": "hydroxylated monoclinic HfO₂(-111), with 2.3 terminal OH and 2.3 bridging OH per nm²", "r²SCAN+rVV10": -0.15, "HSE06-D3(BJ)": -0.03, "rev-vdW-DF2": -0.14, "RPBE": -0.15, "ωB97M-V": -0.14}, {"member": "hydroxylated monoclinic HfO₂(001), with 7.6 bridging OH per nm²", "note": "Its own record lists a doubt. Its path starts with a bond already parted, so its barrier may be only a later part's.", "r²SCAN+rVV10": -0.1, "HSE06-D3(BJ)": 0.0, "rev-vdW-DF2": -0.08, "RPBE": -0.1, "ωB97M-V": -0.09}, {"member": "hydroxylated monoclinic ZrO₂(-111), with 4.5 bridging OH per nm²", "note": "Its own record lists a doubt.", "r²SCAN+rVV10": 0.07, "HSE06-D3(BJ)": 0.16, "rev-vdW-DF2": 0.08, "RPBE": -0.01, "ωB97M-V": 0.07}, {"member": "hydroxylated monoclinic ZrO₂(001), with 7.5 bridging OH per nm²", "note": "Its own record lists a doubt.", "r²SCAN+rVV10": -0.04, "HSE06-D3(BJ)": 0.07, "rev-vdW-DF2": -0.03, "RPBE": 0.03, "ωB97M-V": -0.06}, {"member": "hydroxylated α-Al₂O₃(0001), with 15.3 bridging OH per nm²", "r²SCAN+rVV10": 0.39, "HSE06-D3(BJ)": 0.48, "rev-vdW-DF2": 0.35, "RPBE": 0.31, "ωB97M-V": 0.38}, {"member": "α-cristobalite SiO₂(101) with 4.9 single silanols per nm²", "r²SCAN+rVV10": 0.22, "HSE06-D3(BJ)": 0.26, "rev-vdW-DF2": 0.19, "RPBE": 0.14, "ωB97M-V": 0.24}], "agreement": {"margin": 0.03, "all methods but RPBE": {"on_each_member's_sign": {"agree": 6, "disagree": 1, "too_close_to_tell": 3}, "on_each_pair's_order": {"agree": 41, "disagree": 0, "too_close_to_tell": 4}}, "all methods": {"on_each_member's_sign": {"agree": 4, "disagree": 2, "too_close_to_tell": 4}, "on_each_pair's_order": {"agree": 36, "disagree": 5, "too_close_to_tell": 4}}, "HSE06-D3(BJ) against r²SCAN+rVV10": {"on_each_member's_sign": {"agree": 6, "disagree": 1, "too_close_to_tell": 3}, "on_each_pair's_order": {"agree": 42, "disagree": 0, "too_close_to_tell": 3}, "mean_difference": 0.098, "mean_absolute_difference_as_percent_of_the_mean_size": 50.3, "mean_absolute_difference_in_changes_between_members_as_percent_of_their_mean_size": 10.6}, "rev-vdW-DF2 against r²SCAN+rVV10": {"on_each_member's_sign": {"agree": 8, "disagree": 0, "too_close_to_tell": 2}, "on_each_pair's_order": {"agree": 43, "disagree": 0, "too_close_to_tell": 2}, "mean_difference": -0.008, "mean_absolute_difference_as_percent_of_the_mean_size": 9.2, "mean_absolute_difference_in_changes_between_members_as_percent_of_their_mean_size": 9.1}, "ωB97M-V against r²SCAN+rVV10": {"on_each_member's_sign": {"agree": 9, "disagree": 0, "too_close_to_tell": 1}, "on_each_pair's_order": {"agree": 43, "disagree": 0, "too_close_to_tell": 2}, "mean_difference": 0.002, "mean_absolute_difference_as_percent_of_the_mean_size": 6.2, "mean_absolute_difference_in_changes_between_members_as_percent_of_their_mean_size": 6.0}, "RPBE against r²SCAN+rVV10": {"on_each_member's_sign": {"agree": 6, "disagree": 1, "too_close_to_tell": 3}, "on_each_pair's_order": {"agree": 38, "disagree": 5, "too_close_to_tell": 2}, "mean_difference": -0.037, "mean_absolute_difference_as_percent_of_the_mean_size": 36.4, "mean_absolute_difference_in_changes_between_members_as_percent_of_their_mean_size": 35.1}}}]}